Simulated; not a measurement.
{"formula": "NiPd2Pt9", "space_group": "P4/mmm", "property": "relaxed structure and formation energy", "method": {"name": "r²SCAN", "program": "dft", "known_error": "On magnetic metals in our tests, it missed measured formation enthalpies by 0.08 eV per atom and volumes by 2% on average. Its competing phases and elements may have used any of our builds. Put on one zero, their energies agreed within 0.13 meV per atom in nine of ten, but about one magnetic run in fifty ended in another state."}, "notes": ["A learned potential took the relaxation's first steps, and DFT finished it. No distortion of lower symmetry was looked for, except any that an order of spins or orbitals brings, so the crystal may be unstable against one.", "The values with spin–orbit coupling rest on a further run, with no atom moved and the spins started along c. All the others leave it out.", "The hull is built from a list of measured and predicted phases of these elements, in the same method. Most of those were relaxed by a learned potential and then loosely by DFT, which in a few left the potential's cell as it was.", "In our tests the cohesive energies of 22 transition metals missed by 0.4 eV per atom on average, and a compound carries its elements' errors in proportion.", "The states at the Fermi level are averaged over about 0.1 eV.", "A label such as Pt1 counts that element's sites, in the structure's order.", "The formation energy is relative to ferromagnetic fcc Ni, fcc Pd (ferromagnetic in r²SCAN, unlike the real metal; the moments lower that metal by about 10 meV per Pd atom) and fcc Pt.", "Our list of phases has no other structure of this formula, so none was compared.", "r²SCAN can give a metal moments that are too large, or that the real one lacks, and can choose the wrong order."], "values": {"formation_energy_eV_per_atom": -0.054, "energy_above_hull_meV_per_atom": 1, "cohesive_energy_eV_per_atom": 5.39, "band_gap_eV": 0.0, "states_at_fermi_level_per_eV_per_atom": 1.37, "unenhanced_sommerfeld_coefficient_mJ_per_K2_per_mol_of_atoms": 3.23, "density_g_per_cm3": 18.84, "volume_Å3_per_atom": 14.89, "magnetic_order": "ferromagnetic", "kind_of_order_is_decided_in_this_method": true, "net_moment_μB_per_formula_unit": 3.02, "formation_energy_with_spin_orbit_eV_per_atom": -0.052, "band_gap_with_spin_orbit_eV": 0.0, "states_at_fermi_level_with_spin_orbit_per_eV_per_atom": 1.41, "dimensions_of_bonding": 3, "is_polar": false, "nearest_neighbours_Å": {"Ni–Pt": 2.7, "Pt–Pt": 2.7, "Pd–Pt": 2.76}, "neighbours": {"Ni": "12 Pt (8 at 2.70 and 4 at 2.76 Å) [cuboctahedron]", "Pd": "12 Pt (4 at 2.76, 4 at 2.79 and 4 at 2.80 Å) [cuboctahedron]", "Pt1": "8 Pt at 2.70 Å and 4 Ni at 2.76 Å [cuboctahedron]", "Pt2": "8 Pt (4 at 2.76 and 4 at 2.79 Å) and 4 Pd at 2.79 Å [cuboctahedron]", "Pt3": "4 Pd at 2.76 Å and 8 Pt at 2.79 Å [cuboctahedron]", "Pt4": "2 Ni at 2.70 Å, 8 Pt (2 at 2.70, 4 at 2.76 and 2 at 2.79 Å) and 2 Pd at 2.80 Å [cuboctahedron]"}, "shortest_distances_of_other_pairs_Å": {"Ni–Pd": 3.88, "Ni–Ni": 3.9, "Pd–Pd": 3.9}, "lowest_mixture_of_other_formulas": [{"formula": "PdPt3", "space_group": "Cmmm", "share_of_atoms": 0.63, "formation_energy_eV_per_atom": -0.03, "structure_is_from": "Alexandria"}, {"formula": "Ni2Pt7", "space_group": "P-31m", "share_of_atoms": 0.333, "formation_energy_eV_per_atom": -0.093, "structure_is_from": "Alexandria"}, {"formula": "NiPdPt2", "space_group": "P4/mmm", "share_of_atoms": 0.037, "formation_energy_eV_per_atom": -0.12, "structure_is_from": "Alexandria"}], "energy_above_that_mixture_meV_per_atom": 1}, "structure": {"cell": {"a": 3.901, "c": 11.739}, "sites": [["Ni", "1a", 0, 0, 0], ["Pd", "2g", 0, 0, 0.3302], ["Pt", "1c", 0.5, 0.5, 0], ["Pt", "2e", 0, 0.5, 0.5], ["Pt", "2h", 0.5, 0.5, 0.3298], ["Pt", "4i", 0, 0.5, 0.1595]], "relaxed_in": "r²SCAN", "before_relaxation": {"source": "a calculated one from the Alexandria database", "space_group": "P4/mmm", "cell": {"a": 3.938, "c": 11.845}, "sites": [["Ni", "1a", 0, 0, 0], ["Pd", "2g", 0, 0, 0.33], ["Pt", "1c", 0.5, 0.5, 0], ["Pt", "2e", 0, 0.5, 0.5], ["Pt", "2h", 0.5, 0.5, 0.3297], ["Pt", "4i", 0, 0.5, 0.1598]]}}, "run_times": {"relaxation_and_ground_state": ["The learned potential PET-OMat, first guess at the structure, which DFT may not use (12 atoms): 7 s on 4 vCPUs (Intel Xeon).", "r²SCAN single point (12 atoms, 50 k-points, spin-polarised): 25 s on 4 vCPUs (AMD EPYC).", "r²SCAN single point, 8 runs (spin-polarised): from 26 s (24 atoms, 128 k-points, light settings) to 88 s (48 atoms, 64 k-points, light settings) on 16 vCPUs (AMD EPYC), summing to 5.8 min.", "r²SCAN relaxation (12 atoms, 196 k-points, spin-polarised, 4 steps): 22 s on 16 vCPUs (AMD EPYC).", "r²SCAN single point, 2 runs (12 atoms, 256 k-points, light settings): 12 s and 22 s (spin-polarised) on 4 vCPUs (AMD EPYC).", "r²SCAN single point (12 atoms, 486 k-points, spin-polarised): 15 s on 16 vCPUs (AMD EPYC).", "r²SCAN single point with band energies (12 atoms, 648 k-points, bands at 126 k-points, spin-polarised): 48 s on 16 vCPUs (AMD EPYC).", "r²SCAN single point with density of states (12 atoms, 128 k-points, 1,024-point k-mesh for the density of states, spin-polarised): 30 s on 16 vCPUs (AMD EPYC).", "r²SCAN+SOC single point with density of states (12 atoms, 128 k-points, 1,024-point k-mesh for the density of states): 52 s on 16 vCPUs (AMD EPYC).", "Together these used 2.3 vCPU-hours."]}}